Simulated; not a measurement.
{"formula": "Nb2O5", "space_group": "P1", "property": "point defect", "of": {"defect": "interstitial H"}, "method": {"name": "HSE06 supercell at one k-point, with the atoms held where r²SCAN left them after a search in PBEsol, and corrected for its size", "program": "VASP 6.6.1, with our DFT code for the band gap and the permittivities, and pydefect 0.10.1 for the correction", "known_error": "Hydrogen's levels were 0.09 eV from measured ones on average in eight semiconductors, though in wide gaps it came out deep where a shallow state is also seen."}, "notes": ["Charges from +1 to −1 were calculated, in a supercell of 168 atoms whose images lie 11.4 Å apart. There, at one mean-value k-point, away from Γ, VASP relaxed twelve defect structures with PBEsol, and then, with r²SCAN, the best at each charge that the defect held. A relaxation stops, often at its first step in the second functional, once it is predicted to gain under 4 meV more in the first or 8 meV in the second, and that gain is counted. One that runs out of steps may have up to 50 meV left. The size correction (after Kumagai and Oba) uses a static permittivity of 25 to 42 by axis.", "Only its likeliest places were calculated, so a lower one may have been missed. Only the nearest neighbours are listed, so longer bonds may be left out.", "A shallow level's depth isn't the hybrid's own, since the model takes its mass and permittivity from the study in r²SCAN. In such a compound of Nb, HSE06's gap may be too wide as well as too narrow, and the levels' depths err with it.", "The remaining notes are on the crystal's structure and ground state.", "The gap in r²SCAN is typically 20 to 30% too narrow, by our tests."], "caution": "Some of these results are doubtful; see the notes after them.", "values": {"host_band_gap_eV": 3.05, "stable_charges": [1, 0], "transition_levels": [{"charges": "+1/0", "above_valence_band_eV": 3.04, "below_conduction_band_eV": 0.01, "kind": "shallow donor"}]}, "structure": {"cell": {"a": 3.809, "b": 14.487, "c": 15.202, "alpha": 104.89, "beta": 97.24, "gamma": 97.51}, "sites": [["Nb", "1a", 0, 0, 0], ["Nb", "1a", 0.008, 0.8072, 0.262], ["Nb", "1a", 0.0754, 0.6235, 0.5349], ["Nb", "1a", 0.1689, 0.0757, 0.2613], ["Nb", "1a", 0.2097, 0.8895, 0.5351], ["Nb", "1a", 0.3432, 0.1587, 0.5313], ["Nb", "1a", 0.423, 0.1159, 0.7341], ["Nb", "1a", 0.5553, 0.3851, 0.7303], ["Nb", "1a", 0.6019, 0.1988, 0.0042], ["Nb", "1a", 0.688, 0.651, 0.7304], ["Nb", "1a", 0.7101, 0.4674, 0.0036], ["Nb", "1a", 0.768, 0.2745, 0.2655], ["Nb", "1a", 0.8255, 0.9214, 0.733], ["Nb", "1a", 0.8357, 0.7285, -0.0005], ["Nb", "1a", 0.928, 0.5461, 0.266], ["Nb", "1a", 0.9405, 0.3532, 0.5325], ["O", "1a", 0.0117, 0.481, 0.5476], ["O", "1a", 0.0267, 0.3696, 0.6881], ["O", "1a", 0.0755, 0.1592, 0.9925], ["O", "1a", 0.0913, 0.0523, 0.1314], ["O", "1a", 0.1092, 0.9524, 0.2643], ["O", "1a", 0.1387, 0.871, 0.4155], ["O", "1a", 0.1511, 0.7612, 0.5462], ["O", "1a", 0.1703, 0.6519, 0.6942], ["O", "1a", 0.2131, 0.4517, 0.9858], ["O", "1a", 0.2555, 0.2392, 0.2746], ["O", "1a", 0.2619, 0.1178, 0.4089], ["O", "1a", 0.3082, 0.0476, 0.5731], ["O", "1a", 0.3274, 0.9517, 0.7067], ["O", "1a", 0.3563, 0.7397, 0.9881], ["O", "1a", 0.4061, 0.5345, 0.2771], ["O", "1a", 0.4386, 0.3228, 0.5587], ["O", "1a", 0.4579, 0.227, 0.6925], ["O", "1a", 0.5049, 0.1567, 0.8565], ["O", "1a", 0.5127, 0.0353, 0.9908], ["O", "1a", 0.5456, 0.8228, 0.2799], ["O", "1a", 0.5936, 0.6226, 0.571], ["O", "1a", 0.614, 0.5133, 0.7192], ["O", "1a", 0.6228, 0.4037, 0.85], ["O", "1a", 0.6622, 0.3221, 1.0011], ["O", "1a", 0.677, 0.2222, 0.134], ["O", "1a", 0.6936, 0.1153, 0.273], ["O", "1a", 0.7388, 0.905, 0.5773], ["O", "1a", 0.7534, 0.7935, 0.7177], ["O", "1a", 0.7692, 0.695, 0.8523], ["O", "1a", 0.7851, 0.5934, 0.9846], ["O", "1a", 0.8139, 0.5069, 0.1333], ["O", "1a", 0.8325, 0.3995, 0.2702], ["O", "1a", 0.8555, 0.3051, 0.4093], ["O", "1a", 0.869, 0.1975, 0.5442], ["O", "1a", 0.8972, 0.0771, 0.7213], ["O", "1a", 0.9118, 0.9694, 0.8561], ["O", "1a", 0.9329, 0.8749, 0.9952], ["O", "1a", 0.9397, 0.7677, 0.1322], ["O", "1a", 0.9814, 0.6812, 0.2809], ["O", "1a", 0.9927, 0.5796, 0.4129]], "relaxed_in": "r²SCAN", "starting_structure": "a calculated one from the Materials Project"}, "ground_state": {"method": "r²SCAN", "program": "our DFT code", "energy_above_hull_meV_per_atom": 0, "magnetic_order": "none"}, "notes_on_the_results": {"notes": ["VASP then ran HSE06 on two of the defect's structures and on the perfect cell, with the atoms held. Those are the states that were stable in r²SCAN or might become so, and the hybrid hasn't tested any other charge. The valence-band top is the perfect cell's highest level, moved by r²SCAN's step from its k-point to the true top, and the gap of 3.0 eV is HSE06's by our DFT code.", "As the Fermi level rises through the gap, the defect's charge goes from +1 to 0. (+1/0) is shallow: no deeper state of its electron was found, and a hydrogen-like model with a calculated band mass of 0.69 free-electron masses binds it by roughly 0.01 eV. No negative state was found to be stable in the gap.", "Counting from the valence-band top, the study from r²SCAN's energies, in the same gap, has (+1/0) shallow, about 0.01 eV from the conduction-band bottom by a hydrogen-like model.", "At a charge of +1, it has 1 O at 0.96 Å.", "In HSE06 some of the charge is in a band at a charge of 0, so that state is left out.", "These further numbers aren't settled. A state at a charge of 0 isn't counted, since some of the charge is in a band. If it is counted, then by HSE06's own states, at +1 and 0, (+1/0) lies 0.13 eV inside the conduction band. The energy of so spread an electron depends on the cell. At its one k-point, the perfect crystal's lowest empty level lies 0.15 eV above the conduction-band bottom, and the electron gains up to 0.06 eV by exchange with itself.", "Another form of this crystal is 4 meV per atom lower, so this one may be unstable to a distortion that this supercell can't hold."]}, "run_times": {"this_property": ["Our DFT code, r²SCAN single point, 2 runs (56 atoms): 33 s (16 k-points) and 87 s (56 k-points) on 16 vCPUs (Intel Xeon).", "Our DFT code, HSE06 single point with band energies (56 atoms, 10 k-points, bands at 3 k-points): 11 min on 32 vCPUs (Intel Xeon).", "Our DFT code, r²SCAN single point with band energies (56 atoms, 24 k-points, bands at 4 k-points): 13 s on 16 vCPUs (AMD EPYC).", "Our DFT code, r²SCAN DFPT Γ-point phonons, permittivity and Born charges with their ground state (56 atoms, 24 k-points, further k-points of its own for the field's response): 20 min on 16 vCPUs (AMD EPYC).", "pydefect, finite-size charge corrections, 14 runs: 2 to 5 s each on 4 vCPUs, summing to 45 s.", "Its runs, timed or not, include those on the perfect crystal, and the semilocal search for the defect's structures."]}}